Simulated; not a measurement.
{"formula": "YSb3S6", "space_group": "P2_1/m", "property": "infrared spectrum", "method": {"name": "r²SCAN+rVV10, from the harmonic vibrations at Γ and the Born charges, with the response to a field in r²SCAN", "program": "dft", "known_error": "In our tests of r²SCAN on 200 measured infrared and Raman lines of 41 crystals, half of the frequencies were within 1.6% and nine in ten within 7%, soft ones worst, but no intensity was compared with a measurement."}, "notes": ["By symmetry, the optical modes are 20Ag + 10Bg, seen in Raman spectra alone; and 9Au + 18Bu, seen in infrared spectra alone.", "Only a few kinds of bond are examined in naming a mode's motion, so it may also stretch others.", "The lines are at their harmonic, transverse frequencies. Stability away from Γ wasn't calculated. Intensities are areas, averaged over directions and for a mole of the formula as it's written. A relative one has the largest as 100, and is null where symmetry forbids the line. Brackets give the direction of the field that is absorbed. Only the main shares of the kinetic energy are given.", "The values leave out spin–orbit coupling.", "The remaining notes are on the crystal's structure and ground state.", "Without spin–orbit coupling, a narrow gap in r²SCAN+rVV10 of a compound of Sb, Te, Hg or Tl can be too wide as well as too narrow."], "structure": {"cell": {"a": 11.206, "b": 3.812, "c": 11.558, "beta": 98.69}, "sites": [["Y", "2e", 0.1843, 0.25, 0.0234], ["Sb", "2e", 0.3364, 0.25, 0.4092], ["Sb", "2e", 0.5785, 0.25, 0.1653], ["Sb", "2e", 0.9799, 0.25, 0.7054], ["S", "2e", 0.1178, 0.25, 0.4405], ["S", "2e", 0.2724, 0.25, 0.7925], ["S", "2e", 0.6259, 0.25, 0.4471], ["S", "2e", 0.6236, 0.25, 0.9643], ["S", "2e", 0.793, 0.25, 0.7915], ["S", "2e", 0.9573, 0.25, 0.1101]], "relaxed_in": "r²SCAN+rVV10", "starting_structure": "a calculated one from the Alexandria database"}, "values": {"infrared_active_lines": 27, "strongest_line_cm-1": 179, "its_intensity_km_per_mol": 1414, "total_intensity_km_per_mol": 6022, "highest_polar_longitudinal_frequency_cm-1": 361, "lines": [{"frequency_cm-1": 31, "symmetry": "Bg", "relative_intensity": null, "raman_active": true, "kinetic_energy": "Sb 94%"}, {"frequency_cm-1": 34, "symmetry": "Au (∥ b)", "relative_intensity": 8, "raman_active": false, "kinetic_energy": "Sb 88%"}, {"frequency_cm-1": 45, "symmetry": "Bu (⊥ b)", "relative_intensity": 0, "raman_active": false, "kinetic_energy": "Sb 59%, S 35%"}, {"frequency_cm-1": 49, "symmetry": "Au (∥ b)", "relative_intensity": 2, "raman_active": false, "kinetic_energy": "Sb 87%"}, {"frequency_cm-1": 51, "symmetry": "Ag", "relative_intensity": null, "raman_active": true, "kinetic_energy": "Sb 77%, S 18%"}, {"frequency_cm-1": 53, "symmetry": "Bg", "relative_intensity": null, "raman_active": true, "kinetic_energy": "Sb 87%"}, {"frequency_cm-1": 59, "symmetry": "Bg", "relative_intensity": null, "raman_active": true, "kinetic_energy": "Sb 88%"}, {"frequency_cm-1": 63, "symmetry": "Bu (⊥ b)", "relative_intensity": 1, "raman_active": false, "kinetic_energy": "Sb 80%, S 19%"}, {"frequency_cm-1": 63, "symmetry": "Ag", "relative_intensity": null, "raman_active": true, "kinetic_energy": "Sb 66%, S 23%"}, {"frequency_cm-1": 73, "symmetry": "Ag", "relative_intensity": null, "raman_active": true, "kinetic_energy": "Sb 75%, S 22%"}, {"frequency_cm-1": 73, "symmetry": "Bu (⊥ b)", "relative_intensity": 23, "raman_active": false, "kinetic_energy": "Sb 58%, S 28%"}, {"frequency_cm-1": 79, "symmetry": "Ag", "relative_intensity": null, "raman_active": true, "kinetic_energy": "Sb 83%, S 16%"}, {"frequency_cm-1": 82, "symmetry": "Au (∥ b)", "relative_intensity": 19, "raman_active": false, "kinetic_energy": "Y 41%, Sb 34%, S 25%"}, {"frequency_cm-1": 94, "symmetry": "Ag", "relative_intensity": null, "raman_active": true, "kinetic_energy": "Sb 64%, S 31%"}, {"frequency_cm-1": 103, "symmetry": "Bu (⊥ b)", "relative_intensity": 41, "raman_active": false, "kinetic_energy": "S 53%, Sb 46%"}, {"frequency_cm-1": 105, "symmetry": "Bg", "relative_intensity": null, "raman_active": true, "kinetic_energy": "Y 80%, S 17%"}, {"frequency_cm-1": 117, "symmetry": "Bu (⊥ b)", "relative_intensity": 0, "raman_active": false, "kinetic_energy": "S 44%, Sb 33%, Y 22%"}, {"frequency_cm-1": 120, "symmetry": "Ag", "relative_intensity": null, "raman_active": true, "kinetic_energy": "Sb 58%, Y 33%"}, {"frequency_cm-1": 122, "symmetry": "Bu (⊥ b)", "relative_intensity": 2, "raman_active": false, "kinetic_energy": "Sb 74%, S 20%"}, {"frequency_cm-1": 134, "symmetry": "Ag", "relative_intensity": null, "raman_active": true, "kinetic_energy": "S 46%, Sb 36%, Y 18%"}, {"frequency_cm-1": 143, "symmetry": "Bu (⊥ b)", "relative_intensity": 7, "raman_active": false, "kinetic_energy": "Y 48%, S 28%, Sb 24%"}, {"frequency_cm-1": 146, "symmetry": "Ag", "relative_intensity": null, "raman_active": true, "kinetic_energy": "Y 49%, S 39%"}, {"frequency_cm-1": 153, "symmetry": "Ag", "relative_intensity": null, "raman_active": true, "kinetic_energy": "S 76%"}, {"frequency_cm-1": 154, "symmetry": "Au (∥ b)", "relative_intensity": 20, "raman_active": false, "kinetic_energy": "S 87%"}, {"frequency_cm-1": 164, "symmetry": "Bg", "relative_intensity": null, "raman_active": true, "kinetic_energy": "S 93%", "motion": "stretches Sb–S"}, {"frequency_cm-1": 177, "symmetry": "Bu (⊥ b)", "relative_intensity": 1, "raman_active": false, "kinetic_energy": "S 81%"}, {"frequency_cm-1": 179, "symmetry": "Au (∥ b)", "relative_intensity": 100, "raman_active": false, "kinetic_energy": "S 70%, Y 24%"}, {"frequency_cm-1": 180, "symmetry": "Ag", "relative_intensity": null, "raman_active": true, "kinetic_energy": "S 56%, Y 28%, Sb 16%"}, {"frequency_cm-1": 188, "symmetry": "Bu (⊥ b)", "relative_intensity": 2, "raman_active": false, "kinetic_energy": "S 83%"}, {"frequency_cm-1": 198, "symmetry": "Ag", "relative_intensity": null, "raman_active": true, "kinetic_energy": "S 86%"}, {"frequency_cm-1": 201, "symmetry": "Bu (⊥ b)", "relative_intensity": 29, "raman_active": false, "kinetic_energy": "S 84%"}, {"frequency_cm-1": 201, "symmetry": "Bg", "relative_intensity": null, "raman_active": true, "kinetic_energy": "S 99%"}, {"frequency_cm-1": 207, "symmetry": "Au (∥ b)", "relative_intensity": 7, "raman_active": false, "kinetic_energy": "S 96%"}, {"frequency_cm-1": 216, "symmetry": "Bg", "relative_intensity": null, "raman_active": true, "kinetic_energy": "S 90%"}, {"frequency_cm-1": 218, "symmetry": "Bu (⊥ b)", "relative_intensity": 61, "raman_active": false, "kinetic_energy": "S 61%, Y 31%"}, {"frequency_cm-1": 221, "symmetry": "Au (∥ b)", "relative_intensity": 10, "raman_active": false, "kinetic_energy": "S 90%", "motion": "stretches Sb–S"}, {"frequency_cm-1": 229, "symmetry": "Ag", "relative_intensity": null, "raman_active": true, "kinetic_energy": "S 87%"}, {"frequency_cm-1": 235, "symmetry": "Ag", "relative_intensity": null, "raman_active": true, "kinetic_energy": "S 86%"}, {"frequency_cm-1": 235, "symmetry": "Bg", "relative_intensity": null, "raman_active": true, "kinetic_energy": "S 92%", "motion": "stretches Sb–S"}, {"frequency_cm-1": 241, "symmetry": "Au (∥ b)", "relative_intensity": 21, "raman_active": false, "kinetic_energy": "S 88%", "motion": "stretches Sb–S"}, {"frequency_cm-1": 248, "symmetry": "Bg", "relative_intensity": null, "raman_active": true, "kinetic_energy": "S 90%", "motion": "stretches Sb–S"}, {"frequency_cm-1": 251, "symmetry": "Au (∥ b)", "relative_intensity": 5, "raman_active": false, "kinetic_energy": "S 92%", "motion": "stretches Sb–S"}, {"frequency_cm-1": 254, "symmetry": "Bg", "relative_intensity": null, "raman_active": true, "kinetic_energy": "S 91%", "motion": "stretches Sb–S"}, {"frequency_cm-1": 255, "symmetry": "Bu (⊥ b)", "relative_intensity": 3, "raman_active": false, "kinetic_energy": "S 83%, Sb 16%", "motion": "stretches Sb–S"}, {"frequency_cm-1": 256, "symmetry": "Ag", "relative_intensity": null, "raman_active": true, "kinetic_energy": "S 93%", "motion": "stretches Sb–S"}, {"frequency_cm-1": 258, "symmetry": "Bu (⊥ b)", "relative_intensity": 33, "raman_active": false, "kinetic_energy": "S 95%", "motion": "stretches Sb–S"}, {"frequency_cm-1": 265, "symmetry": "Ag", "relative_intensity": null, "raman_active": true, "kinetic_energy": "S 83%, Sb 15%", "motion": "stretches Sb–S"}, {"frequency_cm-1": 291, "symmetry": "Bu (⊥ b)", "relative_intensity": 0, "raman_active": false, "kinetic_energy": "S 91%", "motion": "stretches Sb–S"}, {"frequency_cm-1": 303, "symmetry": "Ag", "relative_intensity": null, "raman_active": true, "kinetic_energy": "S 87%", "motion": "stretches Sb–S"}, {"frequency_cm-1": 312, "symmetry": "Ag", "relative_intensity": null, "raman_active": true, "kinetic_energy": "S 84%, Sb 15%", "motion": "stretches Sb–S"}, {"frequency_cm-1": 313, "symmetry": "Bu (⊥ b)", "relative_intensity": 6, "raman_active": false, "kinetic_energy": "S 82%, Sb 16%", "motion": "stretches Sb–S"}, {"frequency_cm-1": 315, "symmetry": "Ag", "relative_intensity": null, "raman_active": true, "kinetic_energy": "S 83%, Sb 17%", "motion": "stretches Sb–S"}, {"frequency_cm-1": 328, "symmetry": "Bu (⊥ b)", "relative_intensity": 19, "raman_active": false, "kinetic_energy": "S 81%, Sb 19%", "motion": "stretches Sb–S"}, {"frequency_cm-1": 333, "symmetry": "Ag", "relative_intensity": null, "raman_active": true, "kinetic_energy": "S 83%, Sb 15%", "motion": "stretches Sb–S"}, {"frequency_cm-1": 334, "symmetry": "Bu (⊥ b)", "relative_intensity": 4, "raman_active": false, "kinetic_energy": "S 84%", "motion": "stretches Sb–S"}, {"frequency_cm-1": 359, "symmetry": "Ag", "relative_intensity": null, "raman_active": true, "kinetic_energy": "S 90%", "motion": "stretches Sb–S"}, {"frequency_cm-1": 360, "symmetry": "Bu (⊥ b)", "relative_intensity": 0, "raman_active": false, "kinetic_energy": "S 88%", "motion": "stretches Sb–S"}]}, "ground_state": {"method": "r²SCAN+rVV10", "program": "dft", "energy_above_hull_meV_per_atom": 4, "magnetic_order": "none"}, "notes_on_the_results": {"notes": ["The Born charges, as means over directions and each element's atoms, are 3.94 for Y, 3.86 for Sb and −2.59 for S. A line's dipole needn't follow from the mean Born charges, since their principal values run from 1.20 to 5.74 for Sb and from −4.24 to −0.94 for S."]}, "run_times": {"this_property": ["r²SCAN+rVV10 finite-difference Γ-point phonons with their ground state, 2 runs (20 atoms): 7.3 min (48 k-points) and 23 min (200 k-points) on 16 vCPUs (Intel Xeon).", "r²SCAN DFPT permittivity and Born charges with their ground state (20 atoms, 48 k-points, further k-points of its own for the field's response): 88 s on 16 vCPUs (AMD EPYC).", "Together these used 8.5 vCPU-hours."]}}